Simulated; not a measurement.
{"formula": "Mo2Ru5GaB2", "space_group": "P4/mbm", "property": "relaxed structure and formation energy", "method": {"name": "r²SCAN", "program": "dft", "known_error": "On alloys and other crystals with few anions or none in our tests, it missed measured formation enthalpies by 0.05 eV per atom and volumes by 1.5% on average. Its competing phases and elements may have used any of our builds. Put on one zero, their energies agreed within 0.13 meV per atom in nine of ten, but about one magnetic run in fifty ended in another state."}, "notes": ["A learned potential took the relaxation's first steps, and DFT finished it. No distortion of lower symmetry was looked for, except any that an order of spins or orbitals brings, so the crystal may be unstable against one.", "The hull is built from a list of measured and predicted phases of these elements, in the same method. Most of those were relaxed by a learned potential and then loosely by DFT, which in a few left the potential's cell as it was.", "In our tests the cohesive energies of 22 transition metals missed by 0.4 eV per atom on average, and a compound carries its elements' errors in proportion.", "The states at the Fermi level are averaged over about 0.1 eV.", "A label such as Ru1 counts that element's sites, in the structure's order.", "Our list of phases has no other structure of this formula, so none was compared."], "values": {"formation_energy_eV_per_atom": -0.329, "energy_above_hull_meV_per_atom": 0, "cohesive_energy_eV_per_atom": 6.13, "band_gap_eV": 0.0, "states_at_fermi_level_per_eV_per_atom": 0.3, "unenhanced_sommerfeld_coefficient_mJ_per_K2_per_mol_of_atoms": 0.7, "density_g_per_cm3": 10.57, "volume_Å3_per_atom": 12.39, "magnetic_order": "none", "dimensions_of_bonding": 3, "is_polar": false, "nearest_neighbours_Å": {"Ru–B": 2.13, "Ru–Ga": 2.55, "Mo–B": 2.58}, "neighbours": {"Mo": "3 B (1 at 2.58 and 2 at 2.85 Å), 10 Ru (2 at 2.75, 4 at 2.79 and 4 at 2.87 Å) and 2 Mo at 2.89 Å", "Ru1": "4 B at 2.18 Å, 6 Ru (4 at 2.70 and 2 at 2.89 Å) and 4 Mo at 2.75 Å", "Ru2": "2 B at 2.13 Å (86° apart), 2 Ga at 2.55 Å, 6 Ru at 2.70 to 2.97 Å and 4 Mo (2 at 2.79 and 2 at 2.87 Å)", "Ga": "8 Ru at 2.55 Å and 2 Ga at 2.89 Å", "B": "6 Ru (4 at 2.13 and 2 at 2.18 Å) and 3 Mo (1 at 2.58 and 2 at 2.85 Å)"}, "shortest_distances_of_other_pairs_Å": {"Mo–Ga": 3.41}, "lowest_mixture_of_other_formulas": [{"formula": "MoB", "space_group": "I4_1/amd", "share_of_atoms": 0.333, "formation_energy_eV_per_atom": -0.525, "structure_is_from": "the Materials Project"}, {"formula": "Ru", "share_of_atoms": 0.333}, {"formula": "MoRu4Ga3", "space_group": "I4/mmm", "share_of_atoms": 0.267, "formation_energy_eV_per_atom": -0.337, "structure_is_from": "Alexandria"}, {"formula": "RuB", "space_group": "P-6m2", "share_of_atoms": 0.067, "formation_energy_eV_per_atom": -0.356, "structure_is_by_analogy": true}], "energy_above_that_mixture_meV_per_atom": -41}, "structure": {"cell": {"a": 9.259, "c": 2.891}, "sites": [["Mo", "4g", 0.1783, 0.6783, 0], ["Ru", "2c", 0, 0.5, 0.5], ["Ru", "8j", 0.0673, 0.2163, 0.5], ["Ga", "2a", 0, 0, 0], ["B", "4g", 0.3749, 0.8749, 0]], "relaxed_in": "r²SCAN", "before_relaxation": {"source": "a calculated one from the Alexandria database", "space_group": "P4/mbm", "cell": {"a": 9.334, "c": 2.915}, "sites": [["Mo", "4g", 0.1788, 0.6788, 0], ["Ru", "2c", 0, 0.5, 0.5], ["Ru", "8j", 0.0666, 0.2164, 0.5], ["Ga", "2a", 0, 0, 0], ["B", "4g", 0.3748, 0.8748, 0]]}}, "notes_on_the_results": {"notes": ["The formation energy is relative to bcc Mo, hcp Ru, α-Ga and α-rhombohedral B.", "The relaxed crystal is itself among the listed phases, one from Alexandria.", "No lower state came from starting with parallel or opposed spins. The first, coarse run had moments, which died in the relaxation.", "Its electrons could fill whole bands, but these overlap the next by at least 1.81 eV."]}, "run_times": {"relaxation_and_ground_state": ["The learned potential PET-MAD, first guess at the structure, which DFT may not use (20 atoms): 17 s on 4 vCPUs (AMD EPYC).", "r²SCAN single point, 6 runs (20 atoms): from 6 s (144 k-points, light settings) to 49 s (126 k-points, spin-polarised, light settings) on 4 vCPUs, summing to 2.5 min.", "r²SCAN single point, 6 runs: from 7 s (20 atoms, 352 k-points) to 35 s (40 atoms, 72 k-points, spin-polarised, light settings) on 16 vCPUs, summing to 1.9 min.", "r²SCAN relaxation, 2 runs (20 atoms, 144 k-points, spin-polarised, 6 steps): 18 to 26 s each on 16 vCPUs.", "r²SCAN single point with band energies (20 atoms, 162 k-points, bands at 120 k-points): 13 s on 16 vCPUs (AMD EPYC).", "Together these used 57 vCPU-minutes."]}}